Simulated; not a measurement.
{"property": "how strain changes a point defect's energies", "host": "θ-phase CuAl2", "formula": "CuAl2", "defect": "Pt on a site of Al", "symbol": "Pt_Al", "method": "Plane-wave PAW DFT, in a supercell of 96 sites with 6×6×6 k-points, Methfessel–Paxton smearing of 0.2 eV and the defect's own symmetry, at 0 K and without vibrations, dispersion or spin–orbit coupling. It started on that site and was rattled and relaxed, and no other site was searched. PBEsol relaxed the atoms to 0.005 eV/Å without strain, and to 0.01 at each strain of the series. r²SCAN and RPBE each moved the atoms again, without strain. Each method has its own lattice and elastic constants, and its cutoff's middle is 390 eV in PBEsol, 570 eV in r²SCAN and 390 eV in RPBE. Each relaxed cell was searched for lower electronic states of that symmetry. A strained one starts from the unstrained structure and magnetic order, so another form may come lower under strain. Dipoles come from the stress less the perfect supercell's, averaged over the defect's own symmetry.", "known_error": "On about 4×4×4 k-points the main method (PBEsol, or RPBE in Fe, Co and Ni) missed 63 measured volumes of solutes and vacancies in elemental metals by just over 25% of their mean size on average, with every clear sign right, which narrowly fails a mark that was set beforehand. It was worst in iron and for both vacancies that were checked, whose contractions came out about twice the measured ones. No compound was checked. The series' departures from straight lines depend on the k-mesh, and are unsure.", "definitions": "Strain and stress are positive in tension. The conventional cell's a lies along x and its b in the plane of x and y, and tensors are listed as xx, yy, zz, yz, xz and xy. The elastic dipole is minus the formation energy's slope in the strain, with the atoms' chemical potentials fixed. The relaxation volume is that energy's slope in the pressure, where 1 Å³ is 6.24 meV/GPa. It's the crystal's change of volume at a fixed number of sites. An atom's listed neighbours are only its nearest, and may leave out bonds that are over about a tenth longer. Under biaxial strain the crystal is a film on the named plane with a free face, and under uniaxial stress a bar along the named direction with free sides, both by linear elasticity.", "notes": ["In this host the slopes under biaxial strain or uniaxial stress may depend on the k-mesh. In three of eight repeats on a finer k-mesh in non-cubic metals, a single defect's slope under biaxial strain or uniaxial stress moved by 12 to 17%, while its volume held."], "host_crystal": {"space_group": "I4/mcm", "a_b_c_Å": {"PBEsol": [5.999, 5.999, 4.818], "r²SCAN": [6.0, 6.0, 4.801], "RPBE": [6.107, 6.107, 4.913]}, "volume_per_atom_Å3": {"PBEsol": 14.45, "r²SCAN": 14.4, "RPBE": 15.27}, "bulk_modulus_GPa": {"PBEsol": 109, "r²SCAN": 114, "RPBE": 94}, "elastic_constants_in_PBEsol_GPa": {"C11": 186, "C12": 78, "C13": 65, "C33": 194, "C44": 33, "C66": 54}}, "structure_in_PBEsol": {"point_group_within_0.04_Å": "mm2", "in_words": "One Pt has 1 Al at 2.52 Å, 4 Cu at 2.67 Å and 2 Al at 2.73 Å, and lies on a site of Al, which in the perfect crystal has 5 neighbours at a mean 2.59 Å.", "nearest_atoms_Å": ["Pt 0.00 0.00 0.00", "Al -1.78 -1.78 0.00", "Cu -0.94 2.20 1.20", "Cu -0.94 2.20 -1.20", "Cu 2.20 -0.94 -1.20", "Cu 2.20 -0.94 1.20", "Al 1.08 1.08 2.26", "Al 1.08 1.08 -2.26"]}, "Bader_charges_and_volumes_in_PBEsol": "Pt -1.77 e and 24.4 Å³; the perfect host's Al +0.90 e and 11.9 Å³; the perfect host's Cu -1.81 e and 19.5 Å³", "elastic_dipole_eV": {"PBEsol": [-0.4, -0.4, -6.0, 0.0, 0.0, -1.4], "r²SCAN": [0.2, 0.2, -6.4, 0.0, 0.0, -1.3], "RPBE": [0.1, 0.1, -5.1, 0.0, 0.0, -1.4]}, "relaxation_volume_Å3": {"PBEsol": -3.4, "r²SCAN": -2.9, "RPBE": -2.9}, "slopes_of_the_formation_energy": {"meV_per_%_of_biaxial_strain": {"(0 0 1)": {"PBEsol": -33, "r²SCAN": -47, "RPBE": -34}}, "meV_per_%_of_strain_under_uniaxial_stress": {"[1 0 0]": {"PBEsol": -11, "r²SCAN": -15, "RPBE": -11}}}, "agreement_of_the_methods": "Each of the defect's volumes and slopes has 3 methods. Of the 3 that aren't close to zero, they agree on every sign, and their range is a median 28% of the largest size.", "series_in_PBEsol": {"hydrostatic_pressure": {"volume_change_%": [-1.5, 0.0, 1.5], "pressure_GPa": [1.69, 0.0, -1.58], "defect": {"change_in_formation_energy_meV": [-34, 0, 34], "mean_distance_from_Pt_to_its_3_nearest_Al_Å": [2.654, 2.661, 2.667]}}, "biaxial_strain_on_(0 0 1)": {"strain_%": [-2.0, -1.0, 0.0, 1.0, 2.0], "stress_GPa": [-4.53, -2.26, 0.0, 2.13, 4.16], "volume_change_per_unit_strain": 1.33, "defect": {"change_in_formation_energy_meV": [39, 26, 0, -43, -110], "mean_distance_from_Pt_to_its_3_nearest_Al_Å": [2.653, 2.657, 2.661, 2.664, 2.666]}}, "uniaxial_stress_along_[1 0 0]": {"strain_%": [-1.0, 0.0, 1.0], "stress_GPa": [-1.43, 0.0, 1.45], "volume_change_per_unit_strain": 0.44, "defect": {"change_in_formation_energy_meV": [7, 0, -16], "mean_distance_from_Pt_to_its_3_nearest_Al_Å": [2.661, 2.661, 2.662]}}}, "run_times": ["PBEsol relaxation, in the DFT code (96 atoms): 15 s on 32 vCPUs (AMD EPYC).", "PBEsol relaxation and search for lower states of the perfect supercell, in the DFT code (96 atoms): 37 s on 32 vCPUs (AMD EPYC).", "PBEsol relaxation and search for lower states, in the DFT code (96 atoms): 173 s on 32 vCPUs (AMD EPYC).", "PBEsol relaxations and searches for lower states under strain of the perfect supercell, in the DFT code, 3 runs (96 atoms): 70 to 139 s each on 32 vCPUs (AMD EPYC).", "PBEsol relaxations and searches for lower states under strain, in the DFT code, 3 runs (96 atoms): 298 to 648 s each on 32 vCPUs (AMD EPYC).", "r²SCAN relaxation and search for lower states of the perfect supercell, in the DFT code (96 atoms): 87 s on 32 vCPUs (AMD EPYC).", "r²SCAN relaxation and search for lower states, in the DFT code (96 atoms): 700 s on 32 vCPUs (Intel Xeon).", "RPBE relaxation and search for lower states of the perfect supercell, in the DFT code (96 atoms): 33 s on 32 vCPUs (AMD EPYC).", "RPBE relaxation and search for lower states, in the DFT code (96 atoms): 468 s on 32 vCPUs (Intel Xeon)."]}